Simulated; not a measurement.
{"formula": "RbKHF", "space_group": "R3m", "property": "relaxed structure and formation energy", "method": {"name": "r²SCAN", "program": "dft", "known_error": "On compounds other than oxides and halides in our tests, it missed measured formation enthalpies by 0.06 eV per atom and volumes by 1.6% on average. Its competing phases and elements may have used any of our builds. Put on one zero, their energies agreed within 0.13 meV per atom in nine of ten, but about one magnetic run in fifty ended in another state."}, "notes": ["A learned potential took the relaxation's first steps, and DFT finished it. No distortion of lower symmetry was looked for, except any that an order of spins or orbitals brings, so the crystal may be unstable against one.", "The hull is built from a list of measured and predicted phases of these elements, in the same method. Most of those were relaxed by a learned potential and then loosely by DFT, which in a few left the potential's cell as it was.", "The formation energy leaves out zero-point energy, which matters with so much hydrogen.", "The formation energy is relative to bcc Rb, bcc K, H₂ molecules and F₂ molecules.", "Our list of phases has no other structure of this formula, so none was compared.", "The gap in r²SCAN is typically 20 to 30% too narrow, by our tests."], "structure": {"cell": {"a": 3.974, "c": 19.558}, "sites": [["Rb", "3a", 0, 0, 0], ["K", "3a", 0, 0, 0.4913], ["H", "3a", 0, 0, 0.2406], ["F", "3a", 0, 0, 0.7498]], "relaxed_in": "r²SCAN", "before_relaxation": {"source": "a calculated one from the Alexandria database", "space_group": "R3m", "cell": {"a": 4.027, "c": 19.816}, "sites": [["Rb", "3a", 0, 0, 0], ["K", "3a", 0, 0, 0.4938], ["H", "3a", 0, 0, 0.2422], ["F", "3a", 0, 0, 0.7506]]}}, "values": {"formation_energy_eV_per_atom": -1.578, "energy_above_hull_meV_per_atom": 15, "cohesive_energy_eV_per_atom": 2.78, "band_gap_eV": 3.85, "gap_is_direct": false, "least_direct_gap_eV": 4.54, "density_g_per_cm3": 2.69, "volume_Å3_per_atom": 22.29, "magnetic_order": "none", "dimensions_of_bonding": 3, "is_polar": true, "nearest_neighbours_Å": {"K–F": 2.72, "K–H": 2.81, "Rb–F": 2.81}, "neighbours": {"Rb": "3 F at 2.81 Å and 3 H at 2.92 Å [RbF₃H₃ octahedron, angles 86 to 92°]", "K": "3 F at 2.72 Å and 3 H at 2.81 Å [KF₃H₃ octahedron]", "H": "3 K at 2.81 Å and 3 Rb at 2.92 Å", "F": "3 K at 2.72 Å and 3 Rb at 2.81 Å"}, "shortest_distances_of_other_pairs_Å": {"Rb–K": 3.85, "Rb–Rb": 3.97, "K–K": 3.97}, "lowest_mixture_of_other_formulas": [{"formula": "KF", "space_group": "Fm-3m", "share_of_atoms": 0.5, "formation_energy_eV_per_atom": -2.929, "structure_is_from": "the Materials Project"}, {"formula": "RbH", "space_group": "Fm-3m", "share_of_atoms": 0.5, "formation_energy_eV_per_atom": -0.257, "structure_is_from": "the Materials Project"}], "energy_above_that_mixture_meV_per_atom": 15}, "notes_on_the_results": {"notes": ["No moments survive from a start with parallel spins.", "The band gap is indirect, from a point near k = (0.34, 0.34, 0) to the zone-boundary point k = (0, 0, 1.5). The least direct gap lies at the zone-boundary point k = (0, 0, 1.5). Here k is in the reciprocal axes of the conventional cell."]}, "run_times": {"relaxation_and_ground_state": ["The learned potential PET-MAD, first guess at the structure, which DFT may not use (4 atoms): 9 s on 4 vCPUs (AMD EPYC).", "r²SCAN single point, 2 runs (4 atoms): 9 s (108 k-points, spin-polarised) and 9 s (500 k-points) on 4 vCPUs (Intel Xeon).", "r²SCAN relaxation (4 atoms, 108 k-points, 5 steps): 9 s on 4 vCPUs (Intel Xeon).", "r²SCAN single point with band energies, 2 runs (4 atoms, 108 k-points): 6 s (bands at 17 k-points) and 10 s (bands at 90 k-points) on 4 vCPUs (Intel Xeon).", "Together these used 3.5 vCPU-minutes."]}}